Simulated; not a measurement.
{"step": "SiH2Cl2* → SiHCl2* + H*", "covered_by": "F*, 12 in the cell, or 12.3 a nm²", "face": "CsCl-type RuSi(110)", "about": "Part of a network of reactions for the thermal atomic layer deposition of RuSi on itself. The slab was cut from the crystal at rev-vdW-DF2's lattice (a = 2.931 Å), and is 6.3 Å thick, with its lowest 50% of atoms held and Ru and Si outermost. In rev-vdW-DF2 it had the lowest surface energy of 8 endings of 5 low-index faces that aren't polar, each in its smallest cell, at chemical potentials midway between those of the film's equilibria with its two neighbouring solids. In rev-vdW-DF2's tests of this slab with Cl, CO and an adatom, a finer k-mesh than the energies' moved an energy of adsorption by up to 0.03 eV (1.5%), a wider cell (where the site was the same) by 0.02 eV (1.1%), and more held layers by 0.04 eV (2.2%), where the percentages are of those energies' mean size. The film is taken to be this form of the crystal, though it may grow in another, or be amorphous.", "method": "Plane-wave PAW DFT in our DFT code. rev-vdW-DF2 made the structures and vibrations, from starts that learned potentials proposed, and r²SCAN+rVV10, optB88-vdW and RPBE are single points on those structures. optB88-vdW is close kin to rev-vdW-DF2, so their agreement shows little. RPBE has no dispersion, so it binds large fragments too weakly, to the slab and to each other. A star marks what is adsorbed. Energies are electronic, with no zero-point energy unless they say so. PET-MAD ran with D3 dispersion. The slab is Ru32Si32, with its lowest 32 atoms held, in a cell of 0.97 nm² by 25 Å, with a dipole correction. Its k-mesh is 2×2 shifted for structures and 3×3 for energies, which are extrapolated from a Gaussian smearing of 0.2 eV. Each energy had a search for lower electronic states. rev-vdW-DF2's also tested for a magnet, and the other methods have spin only where it found one. In a bond or a structure the slab's atoms are marked (s) and the layer's (l), and z is from the slab's highest atom under the layer alone. Atoms count as bonded within 1.22 times the sum of their covalent radii plus 0.1 Å, and hollows of different stacking aren't told apart. Wavenumbers are with the slab held still, so by the reduced mass the stretch of a bond to one of its atoms is too low, by up to about half where that atom is much the lighter. The layer is held still too, so the stretch of a heavy atom's bond to one of its light atoms can be several times too low. The layer's copies are spectators, and whatever the equation names is added to them. Every structure has that same count, which stay whole on the slab but are arranged anew, and its energy is taken against the layer alone, as its own search arranged it, which needn't be the lowest way. What is added can squeeze the spectators into the rest of a small cell, which can cost more than on a wide face at this coverage. Only a metal atom that is added, bare or in a complex, may bond to spectators, and not if one of its ligands is their like. Any other bond to one counts as another species, and so as another step. Whether such a layer would form, or last at a process's temperature, isn't tested here. Each reactant and product is at its lowest found, in a cell of its own with the whole layer. But SiH2Cl2* was sought by landing the free molecule, so a lower form may lie behind a barrier. A path may pass through such a form, and the values still count from the given one.", "the_layer_alone_in_rev-vdW-DF2": {"copies_by_their_bonds": {"F to 1 Si": 10, "F to 1 Ru and 1 Si": 2}, "it_rebuilds_the_face": "It moves atoms of the slab by up to about 1.7 Å."}, "search": "The learned potential PET-MAD began 18 scans and 40 guesses with the bonds half made, tried tops in 32 further arrangements of the spectators, and refined the lowest.", "known_errors": ["Against 15 barriers of small molecules on Ru, Rh, Ir and NiAl, derived from measurements (three are those of functionals that match molecular beams, one of them RPBE), the mean absolute error was 0.41 eV (46% of the mean size) in rev-vdW-DF2, 0.50 (55%) in r²SCAN+rVV10, 0.35 (39%) in optB88-vdW and 0.16 (18%) in RPBE. On average rev-vdW-DF2 put the 7 from the gas 0.56 eV (77%) too low, the 5 splittings on the surface 0.29 eV (31%) too low and the 3 recombinations 0.28 eV (22%) too high. In rev-vdW-DF2, 29 differences between them of over 0.2 eV (0.87 on average) were 58% off, and 86% had the right sign. So rev-vdW-DF2 missed our pass mark (0.2 eV and 25%, with differences under 50% off and 85% right in sign). RPBE met it. Trends between faces are barely tested. No measured case had a halogen, a precursor or a large ligand, or was on Mo or a silicide.", "That check is of clean faces. Among spectators only two values were checked, water's binding among O on Ru and CO's barrier to burning among O on Rh (with 0.44 of a layer, against the measured 0.5), and the mean absolute error was 0.18 eV (20% of the mean size) in rev-vdW-DF2, 0.33 (37%) in r²SCAN+rVV10, 0.18 (21%) in optB88-vdW and 0.27 (30%) in RPBE. These are too few for a pass.", "A lower arrangement may exist. A fragment that is no step's reactant has seldom had such a start.", "Of 161 random states and tops on covered faces, a search twice as long from another seed found one lower by over 0.1 eV for 29 (18%), by 1.12 eV at most, and only a higher one for 25. It found one for 1 of the 2 that had none.", "In 14 random cases with no spin in the narrower cells, VASP's r²SCAN+rVV10 gave the saddles' heights over their two ends within 0.008 eV of this program's on average (1.0% of their mean size), and 0.04 eV at worst."], "outcome": "Its barrier is unknown, which doesn't show that the step is slow. At the top that was found, a spectator had reacted or been pushed off, or an atom of the slab had left its site. That may mean that the layer leaves it no room or reacts with it, or only that the search failed.", "reaction_energy_eV": {"covered": {"r²SCAN+rVV10": 0.24, "optB88-vdW": 0.17, "RPBE": 0.24, "signs": "agree"}, "clean": {"rev-vdW-DF2": -0.05, "r²SCAN+rVV10": 0.0, "optB88-vdW": -0.08, "RPBE": -0.04}}, "doubts": ["Some of these results are doubtful; see the notes after them."], "notes_on_the_results": {"doubts": ["SiH2Cl2*, with the layer, moves an atom of the slab by about 2.27 Å, so it doesn't simply lie on the face as that was cut.", "In rev-vdW-DF2 4 of 6 starts of SiH2Cl2* didn't stay as they were. The lowest of those moved an atom of the surface by 2.3 Å, 0.93 eV below the given state, which may be short-lived.", "On PET-MAD 23 of 112 starts of SiH2Cl2* broke up, so it may split where it reaches the slab, as most of those starts put it in a ready hole in the layer. Its state is only the lowest that stayed whole.", "In rev-vdW-DF2 1 of 2 starts of SiH2Cl2* on the clean face didn't stay as they were. The lowest of those became SiHCl2* + H*, 0.47 eV above the given state, which may be short-lived.", "On PET-MAD 55 of 112 starts of SiH2Cl2* on the clean face broke up, so it may split as it lands. Its state is only the lowest that stayed whole.", "SiHCl2*, with the layer, moves an atom of the slab by about 2.11 Å, so it doesn't simply lie on the face as that was cut.", "In rev-vdW-DF2 2 of 5 starts of SiHCl2* didn't stay as they were. The lowest of those moved an atom of the surface by 2.3 Å, 0.19 eV below the given state, which may be short-lived.", "H*, with the layer, moves an atom of the slab by about 2.11 Å, so it doesn't simply lie on the face as that was cut.", "In rev-vdW-DF2 2 of 5 starts of H* didn't stay as they were. The lowest of those moved an atom of the surface by 2.4 Å, 0.26 eV above the given state."]}, "run_times": ["a search for a fragment's layers with the learned potential PET-MAD (84 atoms): 1,757 s on 16 vCPUs (AMD EPYC).", "anneals by molecular dynamics, and relaxations with a learned potential, and not DFT (76 atoms): 115 s on one shared H100.", "relaxations with a learned potential, and not DFT (76 atoms): 3 s on one shared H100.", "rev-vdW-DF2 relaxation of a slab in our DFT code, 4 runs (76 atoms): 64 to 122 s each on 16 vCPUs (AMD EPYC).", "rev-vdW-DF2 single point on a slab in our DFT code, with a search for lower electronic states, 3 runs (76 to 81 atoms): 27 to 327 s each on 16 vCPUs (AMD EPYC, Intel Xeon).", "a search for a fragment's poses with the learned potential PET-MAD (69 atoms): 627 s on 16 vCPUs (AMD EPYC).", "a search for a step's saddles with the learned potential PET-MAD, 2 runs (69 to 81 atoms): 667 to 680 s each on 16 vCPUs (AMD EPYC, Intel Xeon).", "a search for a fragment's poses among spectators with the learned potential PET-MAD (81 atoms): 1,155 s on 16 vCPUs (Intel Xeon).", "rev-vdW-DF2 search for a saddle and its ends in our DFT code, with the learned potential PET-MAD choosing the steps (81 atoms): 1,450 s on 16 vCPUs (Intel Xeon).", "r²SCAN+rVV10 single point on a slab in our DFT code, with a search for lower electronic states, 2 runs (76 to 81 atoms): 138 to 158 s each on 16 vCPUs (AMD EPYC).", "optB88-vdW single point on a slab in our DFT code, with a search for lower electronic states, 2 runs (76 to 81 atoms): 39 to 79 s each on 16 vCPUs (AMD EPYC, Intel Xeon).", "RPBE single point on a slab in our DFT code, with a search for lower electronic states, 2 runs (76 to 81 atoms): 33 to 56 s each on 16 vCPUs (AMD EPYC, Intel Xeon).", "rev-vdW-DF2 force constants of an adsorbate by finite differences in our DFT code (81 atoms): 475 s on 16 vCPUs (Intel Xeon)."]}